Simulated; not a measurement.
{"formula": "RbSc(AsO4)F", "space_group": "Pna2_1", "property": "effective masses", "method": {"name": "r²SCAN without spin–orbit coupling or phonons, as the bare bands' conductivity masses, averaged over each edge's carriers at 300 K", "program": "The DFT code and BoltzTraP2 26.3.1", "known_error": "We have no test on bands as narrow as its holes', whose masses depend strongly on the functional, and whose real carriers often hop as small polarons, while in our tests the electrons' masses of 12 semiconductors were 8% off HSE06's."}, "notes": ["A carrier's mass is the harmonic mean over directions.", "The distance to the next band is the least at one k-point, among the states within 0.1 eV of the edge.", "A density-of-states mass gives the effective density of states at 300 K, and can lie under the conductivity mass where a band isn't parabolic.", "Values are capped at 50 mₑ. A heavier mass is only rough, and the interpolation's noise can make it far too light.", "Coordinates of k are in the reciprocal axes of the conventional cell.", "The remaining notes are on the crystal's structure and ground state.", "The gap in r²SCAN is typically 20 to 30% too narrow, by our tests."], "values": {"electron_mass_mₑ": 0.69, "electron_masses_by_direction_mₑ": {"along b": 0.64, "along c": 0.68, "along a": 0.75}, "electron_density_of_states_mass_mₑ": 0.65, "effective_density_of_conduction_states_at_300_K_per_cm3": 1.3e+19, "conduction_bottom_at": "Γ", "distance_to_the_next_conduction_band_eV": 0.12, "hole_mass_mₑ": 21, "hole_masses_by_direction_mₑ": {"along c": 11, "along b": 22, "along a": "over 50"}, "hole_density_of_states_mass_mₑ": 14, "effective_density_of_valence_states_at_300_K_per_cm3": 1.3e+21, "valence_top_at": "zone-boundary point k = (0, 0.5, 0)", "distance_to_the_next_valence_band_eV": 0.0}, "structure": {"cell": {"a": 13.701, "b": 6.806, "c": 11.279}, "sites": [["Rb", "4a", 0.1064, 0.197, 0], ["Rb", "4a", 0.1242, 0.7718, 0.2578], ["Sc", "4a", 0.1118, 0.4938, 0.5578], ["Sc", "4a", 0.2465, 0.7509, 0.808], ["As", "4a", 0.0008, 0.3237, 0.3067], ["As", "4a", 0.1832, 0.9967, 0.5541], ["O", "4a", 0.0098, 0.534, 0.6845], ["O", "4a", 0.0145, 0.4829, 0.4202], ["O", "4a", 0.0985, 0.8173, 0.8265], ["O", "4a", 0.102, 0.1864, 0.2889], ["O", "4a", 0.114, 0.1951, 0.5821], ["O", "4a", 0.1123, 0.8002, 0.5247], ["O", "4a", 0.2417, 0.4509, 0.1697], ["O", "4a", 0.2434, 0.5322, 0.9351], ["F", "4a", 0.2254, 0.5386, 0.6785], ["F", "4a", 0.2238, 0.4677, 0.4292]], "relaxed_in": "r²SCAN", "starting_structure": "a calculated one from the Materials Project"}, "ground_state": {"method": "r²SCAN", "program": "dft", "energy_above_hull_meV_per_atom": 0, "magnetic_order": "none"}, "notes_on_the_results": {"notes": ["Holes, whose edge lies at the zone-boundary point k = (0, 0.5, 0): 11.0 mₑ along c, 21.9 along b and 100 along a, with a harmonic mean of 20.5. Their density-of-states mass, with all bands and valleys, is 14.2 mₑ. Two bands meet at the edge, to within 5 meV."]}, "run_times": {"this_property": ["r²SCAN single point with band energies, 6 runs (64 atoms, 8 k-points): from 17 s (bands at 1 k-point) to 14 min (bands at 320 k-points) on 16 vCPUs, summing to 30 min.", "BoltzTraP2, band interpolation and Boltzmann transport (64 atoms, 24 bands, 212 irreducible k-points): 3 s on 4 vCPUs (AMD EPYC).", "Together these used 8.1 vCPU-hours."]}}